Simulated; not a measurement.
{"title": "Sn in place of Al, by its depth in AlAs(110)", "sort": "surface segregation", "process": "epitaxy on AlAs from the vapour, or its doping, pretreatment or contamination", "equation": "Sn (deep) + Al (shallow) → Sn (shallow) + Al (deep)", "surface": "AlAs(110): unreconstructed, and the face of cleavage rather than the usual one of growth. It is clean.", "series": [{"series": "surface segregation, as the dopant changes (its sublattice: cation sites; crystal: AlAs; face: (110); cover: none)", "what_changes": "the dopant", "here": "Sn"}, {"series": "surface segregation, as the crystal changes (dopant: Sn; its sublattice: cation sites; face: (110); cover: none)", "what_changes": "the crystal", "here": "AlAs"}], "method": {"slab": "The slab has 9 atomic layers, and was built at the bulk's r²SCAN+rVV10 lattice constants. Its lowest layer is held, as is the underside's ending of H. The top's reconstruction and cover were chosen, and weren't tested against others. The dopant was relaxed from the lattice's sites, and from those with four neighbours in the lattice also with one bond stretched. No other form, such as an interstitial, was searched for. For this record DFT relaxed all but the 24 held atoms of the slab's 120 (Al₅₃SnAs₅₄H₁₂), in a periodic cell of 12.02 by 11.33 Å at 90° (1.36 nm²) that is 30 Å high.", "dft": "Plane-wave PAW DFT in our DFT code, with a cutoff of 510 eV (around which the plane waves fade out), a 2×2 mesh of k-points shifted from Γ by 0.5 and 0.5 of a step, Gaussian smearing of 0.02 eV and a dipole correction. Structures were converged on r²SCAN+rVV10's own forces, to 0.03 eV/Å unless a doubt says otherwise, by our optimiser, in which a learned potential only chooses the next point. Each energy is then a single point with a search for lower electronic states, magnetic ones included. The values in HSE06-D3(BJ), rev-vdW-DF2 and RPBE are such single points on r²SCAN+rVV10's structures, and not those methods' own minima or saddles. RPBE has no dispersion term, so can put a state that dispersion binds, as it does a large adsorbed molecule, far too high.", "search": "Each slab was relaxed by DFT from the built lattice, with no search for rebuilt forms, so a lower form may exist.", "warnings": "The optimiser's points go through the program's interface for dynamics, which can warn of a trajectory's energy whenever the search jumps to an unrelated structure. A real change of electronic state at a given structure shows against its single point, and is then listed as a doubt."}, "known_errors": ["This sort of step missed our check against measurements. Against 6 measured segregation enthalpies on Si(001) and Ge(001), r²SCAN+rVV10 was off by 0.29 eV on average (53% of their mean size), and too low in 4. On the same structures the error was 0.30 eV (53%) in HSE06-D3(BJ), 0.26 eV (47%) in rev-vdW-DF2, 0.28 eV (51%) in RPBE. Of 9 differences over 0.3 eV between those cases, r²SCAN+rVV10 had the right sign in 8, and was off by 0.39 eV (72%) on average. The references are all one laboratory's, from growth that may not have reached equilibrium, and no compound was checked.", "On our structures, mostly of non-metals, VASP's single points repeated 133 of r²SCAN+rVV10's barriers to 0.008 eV on average (1% of their mean size), and 159 reaction energies to 0.012 eV (1%). A finer k-mesh moved such values by under 0.01 eV on average (under 1%), and by 0.17 eV at most.", "Segregation energies can depend more on the k-mesh than that average, where the dopant gives a carrier. A dopant can also give its carrier to the surface's own states, and its energy then needn't have levelled off by the deep reference's layer.", "Energies are electronic ones, extrapolated to no smearing, with no zero-point, thermal or entropy terms and no spin–orbit coupling. They hold for this slab and coverage, and the slab's size wasn't varied for this case."], "values": [{"quantity": "segregation energy to the top atomic layer", "definition": "The neutral slab's energy with the Sn atom there, less that with it in the sixth atomic layer, so it's negative where the shallower site is favoured. There is one Sn atom to 136 Å² of the face, so neither state is the dilute bulk's.", "eV": {"r²SCAN+rVV10": -1.17, "HSE06-D3(BJ)": -1.14, "rev-vdW-DF2": -1.06, "RPBE": -1.05}, "agreement": "The slab's 3 methods with dispersion agree on the sign, and span 0.11 eV, or 9% of r²SCAN+rVV10's value. RPBE, without dispersion, has the same sign as r²SCAN+rVV10."}, {"quantity": "segregation energy to the second atomic layer", "definition": "As for the value before, at this site.", "eV": {"r²SCAN+rVV10": -0.41, "HSE06-D3(BJ)": -0.41, "rev-vdW-DF2": -0.37, "RPBE": -0.4}, "agreement": "The slab's 3 methods with dispersion agree on the sign, and span 0.04 eV, or 10% of r²SCAN+rVV10's value. RPBE, without dispersion, has the same sign as r²SCAN+rVV10."}, {"quantity": "segregation energy to the third atomic layer", "definition": "As for the value before, at this site.", "eV": {"r²SCAN+rVV10": -0.32, "HSE06-D3(BJ)": -0.33, "rev-vdW-DF2": -0.29, "RPBE": -0.33}, "agreement": "The slab's 3 methods with dispersion agree on the sign, and span 0.04 eV, or 13% of r²SCAN+rVV10's value. RPBE, without dispersion, has the same sign as r²SCAN+rVV10."}, {"quantity": "segregation energy to the fourth atomic layer", "definition": "As for the value before, at this site.", "eV": {"r²SCAN+rVV10": -0.22, "HSE06-D3(BJ)": -0.25, "rev-vdW-DF2": -0.19, "RPBE": -0.23}, "agreement": "The slab's 3 methods with dispersion agree on the sign, and span 0.06 eV, or 27% of r²SCAN+rVV10's value. RPBE, without dispersion, has the same sign as r²SCAN+rVV10."}], "notes": ["HSE06-D3(BJ)'s values are less sure, since the program warned of the state “Sn in the second atomic layer”, the state “Sn in the third atomic layer”, the state “Sn in the fourth atomic layer” and the state “Sn in the sixth atomic layer” (gap may close)."], "states": {"about": "All of these are r²SCAN+rVV10's, unless a key names another method. An atom's number is its place in the cell, and a bonded neighbour is any atom within about 1.3 times the sum of the covalent radii, which at a saddle can be a mere contact. Atoms' moments are Hirshfeld's. A slab's gap and edges are those of the whole thin slab at its k-points, surface states and underside included, so they aren't the material's own. Those points omit Γ, so they can overstate even the slab's gap, and serve only to compare states. The dipole is the whole cell's, and is positive where its positive end is on top.", "each": [{"state": "Sn in the top atomic layer", "formula": "Al₅₃SnAs₅₄H₁₂", "forms_relaxed_by_dft": 1, "bonded_neighbours_Å": {"Sn8": "As5 2.64, As4 2.64, As20 2.64"}, "bader_charges_e": {"Sn8": 0.65}, "moments_muB": {"cell": 1.0, "Sn8": 0.5}, "gap_eV": {"r²SCAN+rVV10": 0.9, "HSE06-D3(BJ)": 1.19}, "band_edges_from_the_vacuum_eV": {"r²SCAN+rVV10": {"highest_filled": -5.27, "lowest_empty": -4.37}, "HSE06-D3(BJ)": {"highest_filled": -5.39, "lowest_empty": -4.2}}, "dipole_e_Å": 0.04, "positions_Å": "As4 1.91 3.93 23.58; As5 6.10 3.93 23.58; Sn8 4.01 5.52 23.37; As20 4.01 7.05 21.22"}, {"state": "Sn in the second atomic layer", "formula": "Al₅₃SnAs₅₄H₁₂", "forms_relaxed_by_dft": 2, "bonded_neighbours_Å": {"Sn16": "As4 2.61, As14 2.62, As13 2.62, As28 2.63"}, "bader_charges_e": {"Sn16": 0.78}, "moments_muB": {"cell": 1.0}, "gap_eV": {"r²SCAN+rVV10": 0.31, "HSE06-D3(BJ)": 0.39}, "band_edges_from_the_vacuum_eV": {"r²SCAN+rVV10": {"highest_filled": -4.35, "lowest_empty": -4.05}, "HSE06-D3(BJ)": {"highest_filled": -4.29, "lowest_empty": -3.89}}, "dipole_e_Å": 0.01, "positions_Å": "As4 2.00 4.14 23.68; As13 -0.11 1.27 21.31; As14 4.11 1.27 21.31; Sn16 2.00 2.82 21.43; As28 2.00 4.24 19.22"}, {"state": "Sn in the third atomic layer", "formula": "Al₅₃SnAs₅₄H₁₂", "forms_relaxed_by_dft": 2, "bonded_neighbours_Å": {"Sn32": "As28 2.60, As29 2.60, As20 2.61, As44 2.62"}, "bader_charges_e": {"Sn32": 0.82}, "moments_muB": {"cell": 1.0, "Al8": 0.12}, "gap_eV": {"r²SCAN+rVV10": 0.29, "HSE06-D3(BJ)": 0.37}, "band_edges_from_the_vacuum_eV": {"r²SCAN+rVV10": {"highest_filled": -4.41, "lowest_empty": -4.12}, "HSE06-D3(BJ)": {"highest_filled": -4.35, "lowest_empty": -3.97}}, "dipole_e_Å": -0.17, "positions_Å": "As20 4.01 7.07 21.46; As28 1.89 4.06 19.36; As29 6.13 4.06 19.36; Sn32 4.01 5.57 19.33; As44 4.01 7.09 17.19"}, {"state": "Sn in the fourth atomic layer", "formula": "Al₅₃SnAs₅₄H₁₂", "forms_relaxed_by_dft": 2, "bonded_neighbours_Å": {"Sn40": "As28 2.59, As38 2.60, As37 2.60, As52 2.61"}, "bader_charges_e": {"Sn40": 0.84}, "moments_muB": {"cell": 1.0}, "gap_eV": {"r²SCAN+rVV10": 0.23, "HSE06-D3(BJ)": 0.32}, "band_edges_from_the_vacuum_eV": {"r²SCAN+rVV10": {"highest_filled": -4.39, "lowest_empty": -4.16}, "HSE06-D3(BJ)": {"highest_filled": -4.33, "lowest_empty": -4.01}}, "dipole_e_Å": -0.32, "positions_Å": "As28 2.00 4.24 19.48; As37 -0.11 1.25 17.32; As38 4.12 1.25 17.32; Sn40 2.00 2.77 17.35; As52 2.00 4.25 15.20"}, {"state": "Sn in the sixth atomic layer", "formula": "Al₅₃SnAs₅₄H₁₂", "forms_relaxed_by_dft": 2, "bonded_neighbours_Å": {"Sn64": "As52 2.60, As62 2.61, As61 2.61, As76 2.62"}, "bader_charges_e": {"Sn64": 0.83}, "moments_muB": {"cell": 1.0}, "gap_eV": {"r²SCAN+rVV10": 0.13, "HSE06-D3(BJ)": 0.2}, "band_edges_from_the_vacuum_eV": {"r²SCAN+rVV10": {"highest_filled": -4.34, "lowest_empty": -4.21}, "HSE06-D3(BJ)": {"highest_filled": -4.29, "lowest_empty": -4.09}}, "dipole_e_Å": -0.55, "positions_Å": "As52 2.00 4.26 15.46; As61 -0.12 1.24 13.33; As62 4.12 1.24 13.33; Sn64 2.00 2.76 13.33; As76 2.00 4.26 11.17"}]}, "run_times": ["r²SCAN+rVV10 relaxation in our DFT code, with the learned potential PET-MAD choosing the steps, 9 runs (120 atoms): 700 to 3,360 s each on 16 vCPUs (AMD EPYC, Intel Xeon).", "r²SCAN+rVV10 single point in our DFT code, with a search for lower electronic states, 9 runs (120 atoms): 203 to 762 s each on 16 vCPUs (AMD EPYC, Intel Xeon).", "rev-vdW-DF2 single point in our DFT code, with a search for lower electronic states, 5 runs (120 atoms): 134 to 443 s each on 16 vCPUs (AMD EPYC, Intel Xeon).", "RPBE single point in our DFT code, with a search for lower electronic states, 5 runs (120 atoms): 150 to 425 s each on 16 vCPUs (AMD EPYC, Intel Xeon).", "HSE06-D3(BJ) single point in our DFT code, with a search for lower electronic states, 4 runs (120 atoms): 497 to 1,443 s each on 32 vCPUs (AMD EPYC, Intel Xeon).", "HSE06-D3(BJ) single point in our DFT code, with a search for lower electronic states (120 atoms): 26 s on one H100."]}